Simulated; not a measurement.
{"formula": "Ca2O(SO4)", "space_group": "C2/m", "property": "surface energy and band edges", "of": {"face": "(2 0 -1)", "termination": "2 O, with S at 0.77 Å beneath it as cut"}, "method": {"name": "r²SCAN on a slab, with HSE06 for the band edges that are marked so", "program": "dft", "known_error": "In our tests on ten faces, ionisation energies were on average 0.4 eV off in HSE06 and 0.8 in r²SCAN, and up to 1.1 and 1.7 too low (MgO), and seven faces' affinities 0.3 and 0.4 eV off on average, and up to 0.9 and 1.2; the surface energy is untested."}, "notes": ["The band edges are the crystal's own, and leave out the face's states in the gap.", "The cut breaks 19.4 Ca–O (2.54 to 2.84 Å) bonds per nm², for the two new faces together.", "The slab is bare and stoichiometric. A learned potential (PET-OMat) chose its cut and starting positions, from which r²SCAN relaxed it, with its middle held. A reconstruction may have been missed.", "The remaining notes are on the crystal's structure and ground state.", "The gap in r²SCAN is typically 20 to 30% too narrow, by our tests."], "caution": "Some of these results are doubtful; see the notes after them.", "structure": {"cell": {"a": 12.158, "b": 5.533, "c": 6.926, "beta": 110.62}, "sites": [["Ca", "4i", 0.0076, 0, 0.7697], ["Ca", "4i", 0.3537, 0, 0.8845], ["S", "4i", 0.3147, 0, 0.3562], ["O", "4g", 0, 0.2495, 0], ["O", "4i", 0.1957, 0, 0.3654], ["O", "4i", 0.4019, 0, 0.5664], ["O", "8j", 0.1712, 0.2818, 0.7617]], "relaxed_in": "r²SCAN", "starting_structure": "a calculated one from the Open Quantum Materials Database", "slab": {"atoms": 48, "thickness_A": 15.9, "surface_cell": {"a": 5.53, "b": 7.93, "gamma": 69.6}}}, "values": {"surface_energy_J_per_m2": 0.43, "ionisation_energy_eV": 4.82, "electron_affinity_eV": 0.8, "ionisation_energy_hse06_eV": 5.52, "electron_affinity_hse06_eV": 0.54, "gap_at_face_eV": 3.61, "empty_surface_states_below_conduction_bottom_eV": 0.42, "tensile_surface_stress_averaged_over_directions_N_per_m": 0.4, "outer_atoms_move_out_from_slab_middle_A": {"O": -0.13}}, "ground_state": {"method": "r²SCAN", "program": "dft", "energy_above_hull_meV_per_atom": 99, "magnetic_order": "none"}, "notes_on_the_results": {"notes": ["The lowest of the face's empty states lies only 1.21 eV under the vacuum level, and so may reach well outside the face.", "The surface stress isn't converged with thickness: a thinner slab gives 0.1 N/m."]}, "run_times": {"this_property": ["The learned potential PET-OMat, first guess at the structure, which DFT may not use (16 atoms): 11 s on 4 vCPUs (Intel Xeon).", "The learned potential PET-OMat, screening and relaxations of candidate slabs, 3 runs (at most 128 atoms): from 2.1 min (1 face) to 13 min (13 faces) on 16 vCPUs (AMD EPYC), summing to 21 min.", "r²SCAN relaxation in a fixed cell, 6 runs (cell with vacuum): from 22 s (32 atoms, 9 k-points, 6 steps) to 1.9 min (96 atoms, 6 k-points, 6 steps) on 16 vCPUs (Intel Xeon), summing to 5.5 min.", "r²SCAN single point, 7 runs: from 9 s (32 atoms, 24 k-points) to 59 s (96 atoms, 6 k-points, cell with vacuum) on 16 vCPUs (Intel Xeon), summing to 3.3 min.", "r²SCAN single point, 5 runs: from 19 s (16 atoms, 60 k-points) to 57 s (32 atoms, 6 k-points, cell with vacuum) on 4 vCPUs (Intel Xeon), summing to 3.3 min.", "r²SCAN single point with band energies, 3 runs (cell with vacuum): from 60 s (48 atoms, 12 k-points, bands at 22 k-points) to 2.9 min (96 atoms, 6 k-points, bands at 17 k-points) on 16 vCPUs (Intel Xeon), summing to 5.1 min.", "r²SCAN single point with band energies, 2 runs (16 atoms, bands at 1 k-point): 10 s (30 k-points) and 10 s (36 k-points) on 4 vCPUs (Intel Xeon).", "HSE06 single point with band energies (16 atoms, 30 k-points, bands at 1 k-point): 16 s on 16 vCPUs (Intel Xeon).", "HSE06 single point, 3 runs (cell with vacuum): from 39 s (32 atoms, 6 k-points) to 76 s (64 atoms, 4 k-points) on 16 vCPUs (Intel Xeon), summing to 3.2 min.", "Together these used 10 vCPU-hours.", "These runs were for 3 cuts of its faces together."]}}